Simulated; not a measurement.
{"material": "amorphous Zr₀.₆Ba₀.₄O₁.₆ on 4H-SiC", "family": "amorphous insulators on GaN and silicon carbide", "design": {"channel": "4H-SiC", "host": "Zr", "guest": "Ba", "share": 0.4, "nitrogen": 0}, "what": "one periodic stack of amorphous Zr₀.₆Ba₀.₄O₁.₆ and 4H-SiC(0001), with two interfaces", "formula": "Ba14Zr21C120H24O68Si120", "method": "Quenched from the melt with the learned potential PET-MAD, and partly relaxed in r²SCAN with the channel's inner planes held. The barriers use this stack's line-up, HSE06 edges for the channel, and dielectric-dependent PBE0 edges for the vibrating glass. The channel is two mirrored halves, whose backs are capped with hydrogen and face each other across a gap.", "check_against_measurements": {"summary": "Barriers for holes were compared with 18 photoemission values from three groups, mostly of simple oxides on GaN. A change of insulator within one group's values was 0.63 eV off, against 1.03 eV for predicting no change, but among the metal oxides alone it was hardly better than predicting no change. Barriers for electrons failed the same check (1.6 eV off, no better than no change), and oxynitrides, the interface's own dipole and the other properties are unchecked.", "properties": {"barrier for holes": {"bar": "missed, with an error in a change of 0.63 eV, where 0.5 was allowed and predicting no change gives 1.03", "least_change_taken_as_resolved": "0.65 eV"}}, "failed": {"barrier for electrons": "an error in a change of 1.63 eV, against a bar of 0.50 and 1.60 for predicting no change"}}, "known_limit": "Against 12 measured cases on GaN and SiC, ten of this method's conduction edges were within about 0.8 eV, as often high as low. MgO's was about 3 eV too low, and that of an oxide of Al and Ti 1.5 eV too high. So a change in the barrier for electrons between insulators was no better than predicting none.", "caveats": ["By our own rule, a cell is partly crystallised if its cations' strongest Bragg peak is over half a perfect crystal's. Glassy ones have 0.15 to 0.4 of it, and some lie between.", "The hybrid's gaps of these glasses can miss those of real films by about 2 eV either way. Silica's is 9.9 eV against a measured 8.9 (Afanas'ev and Stesmans, 2000), and MgO's barriers on GaN are 2.3 eV for holes and 0.1 for electrons, against a measured 1.2 and 2.8 (Supardan and colleagues, 2019)."], "quench_ps": 13.8, "partly_crystallised": false, "strongest_bragg_peak_of_the_cations": 0.445, "barriers_ev": {"electrons": 1.464, "holes": 1.161}, "r2scan_gap_at_one_k_point_ev": 1.605, "largest_force_left_ev_angstrom": 0.193, "structure_from_learned_potential": {"lattice_angstrom": [[9.228, 5.328, 0.0], [-9.228, 5.328, 0.0], [0.0, 0.0, 47.814]], "sites_fractional": [["Si", 0.9974, 0.4984, 0.5642], ["Si", 0.1669, 0.8393, 0.5739], ["Si", 0.0011, 0.0048, 0.5755], ["Si", 0.1694, 0.3369, 0.5716], ["Si", 0.3341, 0.6672, 0.5739], ["Si", 0.333, 0.1663, 0.5724], ["Si", 0.5006, 0.5005, 0.5739], ["Si", 0.6622, 0.8326, 0.575], ["Si", 0.498, 0.9991, 0.5741], ["Si", 0.6618, 0.3299, 0.5741], ["Si", 0.8376, 0.6676, 0.5759], ["Si", 0.8312, 0.168, 0.5744], ["C", 0.1655, 0.6683, 0.5608], ["C", 0.3336, 0.9998, 0.5597], ["C", 0.1664, 0.1677, 0.5598], ["C", 0.3357, 0.5034, 0.5598], ["C", 0.498, 0.8334, 0.5602], ["C", 0.5001, 0.3339, 0.5599], ["C", 0.6693, 0.6681, 0.5616], ["C", 0.832, 0.001, 0.5618], ["C", 0.665, 0.1662, 0.5606], ["C", 0.8292, 0.4977, 0.5603], ["C", 0.9999, 0.8365, 0.5612], ["C", 0.9986, 0.3317, 0.5591], ["Si", 0.1676, 0.6682, 0.52], ["Si", 0.3334, 0.0001, 0.5205], ["Si", 0.1665, 0.1662, 0.5206], ["Si", 0.3348, 0.501, 0.5205], ["Si", 0.5001, 0.8334, 0.5209], ["Si", 0.4999, 0.3332, 0.5206], ["Si", 0.6675, 0.6676, 0.5215], ["Si", 0.8327, 0.9995, 0.5215], ["Si", 0.6657, 0.1659, 0.5209], ["Si", 0.8312, 0.4995, 0.5199], ["Si", 0.9997, 0.8347, 0.5214], ["Si", 0.9992, 0.3317, 0.5194], ["C", 0.1667, 0.5, 0.5074], ["C", 0.3333, 0.8333, 0.5074], ["C", 0.1667, 1.0, 0.5074], ["C", 0.3333, 0.3333, 0.5074], ["C", 0.5, 0.6667, 0.5074], ["C", 0.5, 0.1667, 0.5074], ["C", 0.6667, 0.5, 0.5074], ["C", 0.8333, 0.8333, 0.5074], ["C", 0.6667, 1.0, 0.5074], ["C", 0.8333, 0.3333, 0.5074], ["C", 0.0, 0.6667, 0.5074], ["C", 0.0, 0.1667, 0.5074], ["Si", 0.1667, 0.5, 0.4678], ["Si", 0.3333, 0.8333, 0.4678], ["Si", 0.1667, 1.0, 0.4678], ["Si", 0.3333, 0.3333, 0.4678], ["Si", 0.5, 0.6667, 0.4678], ["Si", 0.5, 0.1667, 0.4678], ["Si", 0.6667, 0.5, 0.4678], ["Si", 0.8333, 0.8333, 0.4678], ["Si", 0.6667, 1.0, 0.4678], ["Si", 0.8333, 0.3333, 0.4678], ["Si", 0.0, 0.6667, 0.4678], ["Si", 0.0, 0.1667, 0.4678], ["C", 0.1667, 0.6667, 0.4546], ["C", 0.3333, 0.0, 0.4546], ["C", 0.1667, 0.1667, 0.4546], ["C", 0.3333, 0.5, 0.4546], ["C", 0.5, 0.8333, 0.4546], ["C", 0.5, 0.3333, 0.4546], ["C", 0.6667, 0.6667, 0.4546], ["C", 0.8333, 0.0, 0.4546], ["C", 0.6667, 0.1667, 0.4546], ["C", 0.8333, 0.5, 0.4546], ["C", 0.0, 0.8333, 0.4546], ["C", 0.0, 0.3333, 0.4546], ["Si", 0.1667, 0.6667, 0.4152], ["Si", 0.3333, 0.0, 0.4152], ["Si", 0.1667, 0.1667, 0.4152], ["Si", 0.3333, 0.5, 0.4152], ["Si", 0.5, 0.8333, 0.4152], ["Si", 0.5, 0.3333, 0.4152], ["Si", 0.6667, 0.6667, 0.4152], ["Si", 0.8333, 0.0, 0.4152], ["Si", 0.6667, 0.1667, 0.4152], ["Si", 0.8333, 0.5, 0.4152], ["Si", 0.0, 0.8333, 0.4152], ["Si", 0.0, 0.3333, 0.4152], ["C", 1.0, 0.5, 0.4021], ["C", 0.1667, 0.8333, 0.4021], ["C", 0.0, 0.0, 0.4021], ["C", 0.1667, 0.3333, 0.4021], ["C", 0.3333, 0.6667, 0.4021], ["C", 0.3333, 0.1667, 0.4021], ["C", 0.5, 0.5, 0.4021], ["C", 0.6667, 0.8333, 0.4021], ["C", 0.5, 1.0, 0.4021], ["C", 0.6667, 0.3333, 0.4021], ["C", 0.8333, 0.6667, 0.4021], ["C", 0.8333, 0.1667, 0.4021], ["Si", 1.0, 0.5, 0.3625], ["Si", 0.1667, 0.8333, 0.3625], ["Si", 0.0, 0.0, 0.3625], ["Si", 0.1667, 0.3333, 0.3625], ["Si", 0.3333, 0.6667, 0.3625], ["Si", 0.3333, 0.1667, 0.3625], ["Si", 0.5, 0.5, 0.3625], ["Si", 0.6667, 0.8333, 0.3625], ["Si", 0.5, 1.0, 0.3625], ["Si", 0.6667, 0.3333, 0.3625], ["Si", 0.8333, 0.6667, 0.3625], ["Si", 0.8333, 0.1667, 0.3625], ["C", 0.1667, 0.6667, 0.3493], ["C", 0.3333, 0.0, 0.3493], ["C", 0.1667, 0.1667, 0.3493], ["C", 0.3333, 0.5, 0.3493], ["C", 0.5, 0.8333, 0.3493], ["C", 0.5, 0.3333, 0.3493], ["C", 0.6667, 0.6667, 0.3493], ["C", 0.8333, 0.0, 0.3493], ["C", 0.6667, 0.1667, 0.3493], ["C", 0.8333, 0.5, 0.3493], ["C", 0.0, 0.8333, 0.3493], ["C", 0.0, 0.3333, 0.3493], ["H", 0.1667, 0.6667, 0.3269], ["H", 0.3333, 0.0, 0.3269], ["H", 0.1667, 0.1667, 0.3269], ["H", 0.3333, 0.5, 0.3269], ["H", 0.5, 0.8333, 0.3269], ["H", 0.5, 0.3333, 0.3269], ["H", 0.6667, 0.6667, 0.3269], ["H", 0.8333, 0.0, 0.3269], ["H", 0.6667, 0.1667, 0.3269], ["H", 0.8333, 0.5, 0.3269], ["H", 0.0, 0.8333, 0.3269], ["H", 0.0, 0.3333, 0.3269], ["Si", 0.0023, 0.5047, 0.9999], ["Si", 0.1632, 0.8327, 0.9997], ["Si", 0.0015, 0.0006, 0.9993], ["Si", 0.1706, 0.3407, 0.0004], ["Si", 0.3359, 0.6715, 0.9998], ["Si", 0.3341, 0.1685, 0.0082], ["Si", 0.5003, 0.5056, 0.9972], ["Si", 0.6684, 0.8415, 0.9982], ["Si", 0.5002, 0.0018, 0.0007], ["Si", 0.6694, 0.3351, 0.0001], ["Si", 0.8329, 0.6711, 0.9992], ["Si", 0.8388, 0.1694, 0.0007], ["C", 0.1676, 0.6697, 0.0133], ["C", 0.3316, 0.9996, 0.0133], ["C", 0.1674, 0.1701, 0.0131], ["C", 0.3364, 0.5045, 0.0129], ["C", 0.5008, 0.8372, 0.0133], ["C", 0.5024, 0.3369, 0.0123], ["C", 0.6664, 0.6705, 0.0118], ["C", 0.8376, 0.0036, 0.013], ["C", 0.6691, 0.1688, 0.013], ["C", 0.8334, 0.5028, 0.0126], ["C", 0.9998, 0.8348, 0.0131], ["C", 0.0024, 0.3377, 0.0133], ["Si", 0.1665, 0.6668, 0.0526], ["Si", 0.3327, 0.9986, 0.0535], ["Si", 0.1658, 0.1671, 0.0534], ["Si", 0.3344, 0.5017, 0.0523], ["Si", 0.5005, 0.8337, 0.0525], ["Si", 0.5014, 0.3352, 0.0531], ["Si", 0.6663, 0.6678, 0.0517], ["Si", 0.8336, 0.9999, 0.0524], ["Si", 0.6677, 0.167, 0.0527], ["Si", 0.8336, 0.5007, 0.0524], ["Si", 0.999, 0.8328, 0.0525], ["Si", 0.0005, 0.3345, 0.0527], ["C", 0.1667, 0.5, 0.0657], ["C", 0.3333, 0.8333, 0.0657], ["C", 0.1667, 1.0, 0.0657], ["C", 0.3333, 0.3333, 0.0657], ["C", 0.5, 0.6667, 0.0657], ["C", 0.5, 0.1667, 0.0657], ["C", 0.6667, 0.5, 0.0657], ["C", 0.8333, 0.8333, 0.0657], ["C", 0.6667, 1.0, 0.0657], ["C", 0.8333, 0.3333, 0.0657], ["C", 0.0, 0.6667, 0.0657], ["C", 0.0, 0.1667, 0.0657], ["Si", 0.1667, 0.5, 0.1053], ["Si", 0.3333, 0.8333, 0.1053], ["Si", 0.1667, 1.0, 0.1053], ["Si", 0.3333, 0.3333, 0.1053], ["Si", 0.5, 0.6667, 0.1053], ["Si", 0.5, 0.1667, 0.1053], ["Si", 0.6667, 0.5, 0.1053], ["Si", 0.8333, 0.8333, 0.1053], ["Si", 0.6667, 1.0, 0.1053], ["Si", 0.8333, 0.3333, 0.1053], ["Si", 0.0, 0.6667, 0.1053], ["Si", 0.0, 0.1667, 0.1053], ["C", 0.1667, 0.6667, 0.1185], ["C", 0.3333, 0.0, 0.1185], ["C", 0.1667, 0.1667, 0.1185], ["C", 0.3333, 0.5, 0.1185], ["C", 0.5, 0.8333, 0.1185], ["C", 0.5, 0.3333, 0.1185], ["C", 0.6667, 0.6667, 0.1185], ["C", 0.8333, 0.0, 0.1185], ["C", 0.6667, 0.1667, 0.1185], ["C", 0.8333, 0.5, 0.1185], ["C", 0.0, 0.8333, 0.1185], ["C", 0.0, 0.3333, 0.1185], ["Si", 0.1667, 0.6667, 0.158], ["Si", 0.3333, 0.0, 0.158], ["Si", 0.1667, 0.1667, 0.158], ["Si", 0.3333, 0.5, 0.158], ["Si", 0.5, 0.8333, 0.158], ["Si", 0.5, 0.3333, 0.158], ["Si", 0.6667, 0.6667, 0.158], ["Si", 0.8333, 0.0, 0.158], ["Si", 0.6667, 0.1667, 0.158], ["Si", 0.8333, 0.5, 0.158], ["Si", 0.0, 0.8333, 0.158], ["Si", 0.0, 0.3333, 0.158], ["C", 1.0, 0.5, 0.171], ["C", 0.1667, 0.8333, 0.171], ["C", 0.0, 0.0, 0.171], ["C", 0.1667, 0.3333, 0.171], ["C", 0.3333, 0.6667, 0.171], ["C", 0.3333, 0.1667, 0.171], ["C", 0.5, 0.5, 0.171], ["C", 0.6667, 0.8333, 0.171], ["C", 0.5, 1.0, 0.171], ["C", 0.6667, 0.3333, 0.171], ["C", 0.8333, 0.6667, 0.171], ["C", 0.8333, 0.1667, 0.171], ["Si", 1.0, 0.5, 0.2106], ["Si", 0.1667, 0.8333, 0.2106], ["Si", 0.0, 0.0, 0.2106], ["Si", 0.1667, 0.3333, 0.2106], ["Si", 0.3333, 0.6667, 0.2106], ["Si", 0.3333, 0.1667, 0.2106], ["Si", 0.5, 0.5, 0.2106], ["Si", 0.6667, 0.8333, 0.2106], ["Si", 0.5, 1.0, 0.2106], ["Si", 0.6667, 0.3333, 0.2106], ["Si", 0.8333, 0.6667, 0.2106], ["Si", 0.8333, 0.1667, 0.2106], ["C", 0.1667, 0.6667, 0.2238], ["C", 0.3333, 0.0, 0.2238], ["C", 0.1667, 0.1667, 0.2238], ["C", 0.3333, 0.5, 0.2238], ["C", 0.5, 0.8333, 0.2238], ["C", 0.5, 0.3333, 0.2238], ["C", 0.6667, 0.6667, 0.2238], ["C", 0.8333, 0.0, 0.2238], ["C", 0.6667, 0.1667, 0.2238], ["C", 0.8333, 0.5, 0.2238], ["C", 0.0, 0.8333, 0.2238], ["C", 0.0, 0.3333, 0.2238], ["H", 0.1667, 0.6667, 0.2462], ["H", 0.3333, 0.0, 0.2462], ["H", 0.1667, 0.1667, 0.2462], ["H", 0.3333, 0.5, 0.2462], ["H", 0.5, 0.8333, 0.2462], ["H", 0.5, 0.3333, 0.2462], ["H", 0.6667, 0.6667, 0.2462], ["H", 0.8333, 0.0, 0.2462], ["H", 0.6667, 0.1667, 0.2462], ["H", 0.8333, 0.5, 0.2462], ["H", 0.0, 0.8333, 0.2462], ["H", 0.0, 0.3333, 0.2462], ["O", 0.846, 0.2681, 0.7247], ["O", 0.6697, 0.8622, 0.9654], ["Zr", 0.8217, 0.5147, 0.9363], ["O", 0.6344, 0.9956, 0.6576], ["Ba", 0.9736, 0.1088, 0.8694], ["O", 0.8366, 0.3371, 0.9226], ["O", 0.8475, 0.8359, 0.7014], ["O", 0.4911, 0.4009, 0.7397], ["O", 0.4973, 0.4883, 0.6077], ["O", 0.6713, 0.332, 0.9651], ["O", 0.3942, 0.1265, 0.8018], ["O", 0.0933, 0.5562, 0.6935], ["O", 0.3035, 0.8353, 0.6581], ["O", 0.3342, 0.1612, 0.6064], ["O", 0.7444, 0.6534, 0.7625], ["Zr", 0.4982, 0.3464, 0.6359], ["Ba", 0.7886, 0.7756, 0.6473], ["O", 0.1662, 0.3377, 0.9667], ["O", 0.7034, 0.1026, 0.7811], ["Zr", 0.9886, 0.336, 0.6896], ["O", 0.9906, 0.6792, 0.7241], ["Zr", 0.2026, 0.6984, 0.9376], ["Zr", 0.2827, 0.0005, 0.6389], ["O", 0.5305, 0.5824, 0.8682], ["O", 0.8767, 0.8768, 0.9082], ["Zr", 0.0248, 0.3346, 0.9374], ["O", 0.9881, 0.3892, 0.7797], ["O", 0.3267, 0.6714, 0.6078], ["O", 0.8987, 0.0099, 0.7411], ["Ba", 0.4465, 0.9226, 0.8041], ["Zr", 0.1673, 0.8113, 0.6982], ["Zr", 0.5188, 0.565, 0.7642], ["Zr", 0.4774, 0.8136, 0.6374], ["Ba", 0.6016, 0.7168, 0.9231], ["Ba", 0.741, 0.3529, 0.8063], ["O", 0.0455, 0.8767, 0.7759], ["O", 0.1152, 0.015, 0.8427], ["O", 0.9617, 0.3244, 0.8405], ["O", 0.1632, 0.832, 0.9656], ["O", 0.1528, 0.5157, 0.9167], ["O", 0.506, 0.7097, 0.6672], ["O", 0.9498, 0.1153, 0.6682], ["Zr", 0.3214, 0.1598, 0.8376], ["O", 0.1363, 0.9723, 0.7204], ["O", 0.3325, 0.6789, 0.9659], ["Ba", 0.3727, 0.4675, 0.6924], ["O", 0.4532, 0.6606, 0.7385], ["O", 0.0053, 0.6825, 0.9199], ["O", 0.6412, 0.8272, 0.6089], ["Zr", 0.4246, 0.5318, 0.8293], ["O", 0.4423, 0.2354, 0.8782], ["Ba", 0.0702, 0.574, 0.8664], ["Zr", 0.106, 0.3564, 0.8118], ["O", 0.1348, 0.3887, 0.6576], ["O", 0.4993, 0.9997, 0.6086], ["O", 0.0052, 0.5091, 0.9654], ["Zr", 0.382, 0.012, 0.8916], ["O", 0.8443, 0.1776, 0.9658], ["O", 0.1773, 0.8467, 0.6078], ["O", 0.3692, 0.9826, 0.8515], ["O", 0.5699, 0.6872, 0.8045], ["O", 0.6638, 0.4925, 0.9122], ["Zr", 0.0122, 0.0431, 0.702], ["O", 0.8259, 0.3268, 0.664], ["O", 0.8387, 0.6714, 0.9647], ["O", 0.1196, 0.9344, 0.6664], ["O", 0.4945, 0.4952, 0.9639], ["O", 0.803, 0.5076, 0.8527], ["O", 0.3263, 0.4401, 0.7868], ["Zr", 0.8857, 0.1802, 0.7606], ["O", 0.8362, 0.1883, 0.6082], ["O", 0.1585, 0.346, 0.6048], ["O", 0.0166, 0.1592, 0.7919], ["Ba", 0.5937, 0.8995, 0.7094], ["O", 0.8547, 0.6545, 0.6088], ["Zr", 0.0231, 0.8886, 0.9322], ["Ba", 0.2483, 0.1648, 0.7627], ["O", 0.5812, 0.0789, 0.9076], ["O", 0.5191, 0.3925, 0.8296], ["Ba", 0.0712, 0.5749, 0.634], ["Ba", 0.8846, 0.8673, 0.8109], ["Zr", 0.6665, 0.154, 0.9435], ["O", 0.0108, 0.024, 0.6096], ["O", 0.2875, 0.2365, 0.6541], ["Ba", 0.3358, 0.3054, 0.9252], ["O", 0.3177, 0.8094, 0.9056], ["O", 0.2391, 0.3093, 0.8387], ["O", 0.492, 0.1588, 0.6523], ["O", 0.6, 0.4725, 0.6669], ["Ba", 0.1769, 0.587, 0.7467], ["Zr", 0.1041, 0.2095, 0.637], ["Zr", 0.9232, 0.8031, 0.7428], ["O", 0.2202, 0.0189, 0.9145], ["Ba", 0.7224, 0.4349, 0.7107], ["O", 0.0186, 0.0034, 0.9658], ["Zr", 0.6142, 0.4496, 0.8688], ["Zr", 0.6856, 0.1744, 0.6377], ["O", 0.3234, 0.8481, 0.722], ["O", 0.4972, 0.0187, 0.9669], ["O", 0.6553, 0.3253, 0.6087], ["O", 0.1038, 0.2647, 0.7157], ["O", 0.2558, 0.5754, 0.8284], ["O", 0.0709, 0.221, 0.9134]]}, "structure_after_r2scan": {"lattice_angstrom": [[9.228, 5.328, 0.0], [-9.228, 5.328, 0.0], [0.0, 0.0, 47.814]], "sites_fractional": [["Si", 0.9961, 0.4976, 0.564], ["Si", 0.1643, 0.8371, 0.5734], ["Si", 0.9997, 0.0036, 0.575], ["Si", 0.1679, 0.3365, 0.5716], ["Si", 0.3314, 0.6653, 0.5738], ["Si", 0.3313, 0.1657, 0.5721], ["Si", 0.5, 0.5002, 0.5737], ["Si", 0.6608, 0.8316, 0.5749], ["Si", 0.4958, 0.9979, 0.574], ["Si", 0.6605, 0.3288, 0.5742], ["Si", 0.8369, 0.6663, 0.5754], ["Si", 0.8296, 0.1672, 0.5744], ["C", 0.1641, 0.6672, 0.5603], ["C", 0.3319, 0.9992, 0.5596], ["C", 0.1653, 0.1677, 0.5597], ["C", 0.3346, 0.5024, 0.5598], ["C", 0.4963, 0.8323, 0.5603], ["C", 0.4989, 0.3332, 0.5599], ["C", 0.6684, 0.6676, 0.5615], ["C", 0.8305, 0.0002, 0.5617], ["C", 0.6633, 0.165, 0.5606], ["C", 0.8281, 0.4962, 0.5601], ["C", 0.9984, 0.8356, 0.5608], ["C", 0.997, 0.3309, 0.5591], ["Si", 0.1672, 0.6677, 0.5198], ["Si", 0.3331, 0.0, 0.5206], ["Si", 0.1666, 0.1664, 0.5206], ["Si", 0.3347, 0.5008, 0.5206], ["Si", 0.4998, 0.8331, 0.521], ["Si", 0.4997, 0.333, 0.5207], ["Si", 0.6674, 0.6676, 0.5216], ["Si", 0.8323, 0.9994, 0.5216], ["Si", 0.6654, 0.1656, 0.521], ["Si", 0.8311, 0.499, 0.5198], ["Si", 0.9994, 0.8346, 0.5213], ["Si", 0.999, 0.3317, 0.5194], ["C", 0.1667, 0.5, 0.5074], ["C", 0.3333, 0.8333, 0.5074], ["C", 0.1667, 1.0, 0.5074], ["C", 0.3333, 0.3333, 0.5074], ["C", 0.5, 0.6667, 0.5074], ["C", 0.5, 0.1667, 0.5074], ["C", 0.6667, 0.5, 0.5074], ["C", 0.8333, 0.8333, 0.5074], ["C", 0.6667, 1.0, 0.5074], ["C", 0.8333, 0.3333, 0.5074], ["C", 0.0, 0.6667, 0.5074], ["C", 0.0, 0.1667, 0.5074], ["Si", 0.1667, 0.5, 0.4678], ["Si", 0.3333, 0.8333, 0.4678], ["Si", 0.1667, 1.0, 0.4678], ["Si", 0.3333, 0.3333, 0.4678], ["Si", 0.5, 0.6667, 0.4678], ["Si", 0.5, 0.1667, 0.4678], ["Si", 0.6667, 0.5, 0.4678], ["Si", 0.8333, 0.8333, 0.4678], ["Si", 0.6667, 1.0, 0.4678], ["Si", 0.8333, 0.3333, 0.4678], ["Si", 0.0, 0.6667, 0.4678], ["Si", 0.0, 0.1667, 0.4678], ["C", 0.1667, 0.6667, 0.4546], ["C", 0.3333, 0.0, 0.4546], ["C", 0.1667, 0.1667, 0.4546], ["C", 0.3333, 0.5, 0.4546], ["C", 0.5, 0.8333, 0.4546], ["C", 0.5, 0.3333, 0.4546], ["C", 0.6667, 0.6667, 0.4546], ["C", 0.8333, 0.0, 0.4546], ["C", 0.6667, 0.1667, 0.4546], ["C", 0.8333, 0.5, 0.4546], ["C", 0.0, 0.8333, 0.4546], ["C", 0.0, 0.3333, 0.4546], ["Si", 0.1667, 0.6667, 0.4152], ["Si", 0.3333, 0.0, 0.4152], ["Si", 0.1667, 0.1667, 0.4152], ["Si", 0.3333, 0.5, 0.4152], ["Si", 0.5, 0.8333, 0.4152], ["Si", 0.5, 0.3333, 0.4152], ["Si", 0.6667, 0.6667, 0.4152], ["Si", 0.8333, 0.0, 0.4152], ["Si", 0.6667, 0.1667, 0.4152], ["Si", 0.8333, 0.5, 0.4152], ["Si", 0.0, 0.8333, 0.4152], ["Si", 0.0, 0.3333, 0.4152], ["C", 1.0, 0.5, 0.4021], ["C", 0.1667, 0.8333, 0.4021], ["C", 0.0, 0.0, 0.4021], ["C", 0.1667, 0.3333, 0.4021], ["C", 0.3333, 0.6667, 0.4021], ["C", 0.3333, 0.1667, 0.4021], ["C", 0.5, 0.5, 0.4021], ["C", 0.6667, 0.8333, 0.4021], ["C", 0.5, 1.0, 0.4021], ["C", 0.6667, 0.3333, 0.4021], ["C", 0.8333, 0.6667, 0.4021], ["C", 0.8333, 0.1667, 0.4021], ["Si", 1.0, 0.5, 0.3625], ["Si", 0.1667, 0.8333, 0.3625], ["Si", 0.0, 0.0, 0.3625], ["Si", 0.1667, 0.3333, 0.3625], ["Si", 0.3333, 0.6667, 0.3625], ["Si", 0.3333, 0.1667, 0.3625], ["Si", 0.5, 0.5, 0.3625], ["Si", 0.6667, 0.8333, 0.3625], ["Si", 0.5, 1.0, 0.3625], ["Si", 0.6667, 0.3333, 0.3625], ["Si", 0.8333, 0.6667, 0.3625], ["Si", 0.8333, 0.1667, 0.3625], ["C", 0.1667, 0.6667, 0.3493], ["C", 0.3333, 0.0, 0.3493], ["C", 0.1667, 0.1667, 0.3493], ["C", 0.3333, 0.5, 0.3493], ["C", 0.5, 0.8333, 0.3493], ["C", 0.5, 0.3333, 0.3493], ["C", 0.6667, 0.6667, 0.3493], ["C", 0.8333, 0.0, 0.3493], ["C", 0.6667, 0.1667, 0.3493], ["C", 0.8333, 0.5, 0.3493], ["C", 0.0, 0.8333, 0.3493], ["C", 0.0, 0.3333, 0.3493], ["H", 0.1667, 0.6667, 0.3269], ["H", 0.3333, 0.0, 0.3269], ["H", 0.1667, 0.1667, 0.3269], ["H", 0.3333, 0.5, 0.3269], ["H", 0.5, 0.8333, 0.3269], ["H", 0.5, 0.3333, 0.3269], ["H", 0.6667, 0.6667, 0.3269], ["H", 0.8333, 0.0, 0.3269], ["H", 0.6667, 0.1667, 0.3269], ["H", 0.8333, 0.5, 0.3269], ["H", 0.0, 0.8333, 0.3269], ["H", 0.0, 0.3333, 0.3269], ["Si", 0.003, 0.5009, 0.9998], ["Si", 0.1635, 0.8289, 0.9996], ["Si", 0.0035, 0.9976, 0.999], ["Si", 0.172, 0.3379, 0.0005], ["Si", 0.3361, 0.6683, 0.9998], ["Si", 0.3341, 0.1666, 0.008], ["Si", 0.5012, 0.5035, 0.9972], ["Si", 0.6679, 0.8427, 0.9973], ["Si", 0.4983, 0.0001, 0.0006], ["Si", 0.6699, 0.33, 0.9996], ["Si", 0.8333, 0.6677, 0.9983], ["Si", 0.8421, 0.167, 0.0013], ["C", 0.168, 0.6665, 0.0133], ["C", 0.3306, 0.9976, 0.0135], ["C", 0.1675, 0.1676, 0.0134], ["C", 0.3373, 0.5023, 0.013], ["C", 0.5003, 0.8356, 0.0131], ["C", 0.5035, 0.3345, 0.0121], ["C", 0.6676, 0.6707, 0.0109], ["C", 0.8386, 0.0003, 0.013], ["C", 0.67, 0.1652, 0.0131], ["C", 0.8335, 0.4999, 0.0122], ["C", 0.9997, 0.8312, 0.0129], ["C", 0.0042, 0.3358, 0.0136], ["Si", 0.1664, 0.6662, 0.0525], ["Si", 0.3323, 0.9983, 0.0535], ["Si", 0.1658, 0.1665, 0.0534], ["Si", 0.3344, 0.5013, 0.0522], ["Si", 0.5005, 0.8335, 0.0523], ["Si", 0.5012, 0.3345, 0.053], ["Si", 0.6666, 0.6681, 0.0512], ["Si", 0.8338, 0.9989, 0.0522], ["Si", 0.6679, 0.1662, 0.0526], ["Si", 0.8336, 0.5001, 0.052], ["Si", 0.9988, 0.832, 0.0522], ["Si", 0.001, 0.3344, 0.0527], ["C", 0.1667, 0.5, 0.0657], ["C", 0.3333, 0.8333, 0.0657], ["C", 0.1667, 1.0, 0.0657], ["C", 0.3333, 0.3333, 0.0657], ["C", 0.5, 0.6667, 0.0657], ["C", 0.5, 0.1667, 0.0657], ["C", 0.6667, 0.5, 0.0657], ["C", 0.8333, 0.8333, 0.0657], ["C", 0.6667, 1.0, 0.0657], ["C", 0.8333, 0.3333, 0.0657], ["C", 0.0, 0.6667, 0.0657], ["C", 0.0, 0.1667, 0.0657], ["Si", 0.1667, 0.5, 0.1053], ["Si", 0.3333, 0.8333, 0.1053], ["Si", 0.1667, 1.0, 0.1053], ["Si", 0.3333, 0.3333, 0.1053], ["Si", 0.5, 0.6667, 0.1053], ["Si", 0.5, 0.1667, 0.1053], ["Si", 0.6667, 0.5, 0.1053], ["Si", 0.8333, 0.8333, 0.1053], ["Si", 0.6667, 1.0, 0.1053], ["Si", 0.8333, 0.3333, 0.1053], ["Si", 0.0, 0.6667, 0.1053], ["Si", 0.0, 0.1667, 0.1053], ["C", 0.1667, 0.6667, 0.1185], ["C", 0.3333, 0.0, 0.1185], ["C", 0.1667, 0.1667, 0.1185], ["C", 0.3333, 0.5, 0.1185], ["C", 0.5, 0.8333, 0.1185], ["C", 0.5, 0.3333, 0.1185], ["C", 0.6667, 0.6667, 0.1185], ["C", 0.8333, 0.0, 0.1185], ["C", 0.6667, 0.1667, 0.1185], ["C", 0.8333, 0.5, 0.1185], ["C", 0.0, 0.8333, 0.1185], ["C", 0.0, 0.3333, 0.1185], ["Si", 0.1667, 0.6667, 0.158], ["Si", 0.3333, 0.0, 0.158], ["Si", 0.1667, 0.1667, 0.158], ["Si", 0.3333, 0.5, 0.158], ["Si", 0.5, 0.8333, 0.158], ["Si", 0.5, 0.3333, 0.158], ["Si", 0.6667, 0.6667, 0.158], ["Si", 0.8333, 0.0, 0.158], ["Si", 0.6667, 0.1667, 0.158], ["Si", 0.8333, 0.5, 0.158], ["Si", 0.0, 0.8333, 0.158], ["Si", 0.0, 0.3333, 0.158], ["C", 1.0, 0.5, 0.171], ["C", 0.1667, 0.8333, 0.171], ["C", 0.0, 0.0, 0.171], ["C", 0.1667, 0.3333, 0.171], ["C", 0.3333, 0.6667, 0.171], ["C", 0.3333, 0.1667, 0.171], ["C", 0.5, 0.5, 0.171], ["C", 0.6667, 0.8333, 0.171], ["C", 0.5, 1.0, 0.171], ["C", 0.6667, 0.3333, 0.171], ["C", 0.8333, 0.6667, 0.171], ["C", 0.8333, 0.1667, 0.171], ["Si", 1.0, 0.5, 0.2106], ["Si", 0.1667, 0.8333, 0.2106], ["Si", 0.0, 0.0, 0.2106], ["Si", 0.1667, 0.3333, 0.2106], ["Si", 0.3333, 0.6667, 0.2106], ["Si", 0.3333, 0.1667, 0.2106], ["Si", 0.5, 0.5, 0.2106], ["Si", 0.6667, 0.8333, 0.2106], ["Si", 0.5, 1.0, 0.2106], ["Si", 0.6667, 0.3333, 0.2106], ["Si", 0.8333, 0.6667, 0.2106], ["Si", 0.8333, 0.1667, 0.2106], ["C", 0.1667, 0.6667, 0.2238], ["C", 0.3333, 0.0, 0.2238], ["C", 0.1667, 0.1667, 0.2238], ["C", 0.3333, 0.5, 0.2238], ["C", 0.5, 0.8333, 0.2238], ["C", 0.5, 0.3333, 0.2238], ["C", 0.6667, 0.6667, 0.2238], ["C", 0.8333, 0.0, 0.2238], ["C", 0.6667, 0.1667, 0.2238], ["C", 0.8333, 0.5, 0.2238], ["C", 0.0, 0.8333, 0.2238], ["C", 0.0, 0.3333, 0.2238], ["H", 0.1667, 0.6667, 0.2462], ["H", 0.3333, 0.0, 0.2462], ["H", 0.1667, 0.1667, 0.2462], ["H", 0.3333, 0.5, 0.2462], ["H", 0.5, 0.8333, 0.2462], ["H", 0.5, 0.3333, 0.2462], ["H", 0.6667, 0.6667, 0.2462], ["H", 0.8333, 0.0, 0.2462], ["H", 0.6667, 0.1667, 0.2462], ["H", 0.8333, 0.5, 0.2462], ["H", 0.0, 0.8333, 0.2462], ["H", 0.0, 0.3333, 0.2462], ["O", 0.8059, 0.1738, 0.7242], ["O", 0.6668, 0.8736, 0.9644], ["Zr", 0.8227, 0.4937, 0.9365], ["O", 0.6254, 0.9889, 0.6578], ["Ba", 0.0063, 0.0813, 0.8685], ["O", 0.8352, 0.3144, 0.9233], ["O", 0.8444, 0.8292, 0.699], ["O", 0.4579, 0.3645, 0.7341], ["O", 0.4982, 0.4906, 0.6076], ["O", 0.6735, 0.318, 0.965], ["O", 0.4082, 0.0865, 0.8001], ["O", 0.0938, 0.4711, 0.7083], ["O", 0.2968, 0.8273, 0.6571], ["O", 0.3307, 0.1606, 0.6062], ["O", 0.728, 0.59, 0.7484], ["Zr", 0.4934, 0.3469, 0.6358], ["Ba", 0.7721, 0.7527, 0.6467], ["O", 0.1718, 0.3304, 0.9668], ["O", 0.729, 0.06, 0.7848], ["Zr", 0.9631, 0.2837, 0.6934], ["O", 0.9976, 0.6678, 0.708], ["Zr", 0.2012, 0.6847, 0.9377], ["Zr", 0.285, 0.998, 0.6366], ["O", 0.5491, 0.558, 0.8659], ["O", 0.8785, 0.8624, 0.9089], ["Zr", 0.0291, 0.3173, 0.937], ["O", 0.0014, 0.3468, 0.7781], ["O", 0.3194, 0.6673, 0.6076], ["O", 0.8926, 0.9371, 0.7497], ["Ba", 0.4705, 0.8858, 0.8048], ["Zr", 0.1934, 0.8268, 0.6967], ["Zr", 0.5169, 0.5323, 0.7611], ["Zr", 0.4739, 0.8074, 0.6369], ["Ba", 0.6061, 0.701, 0.9233], ["Ba", 0.7694, 0.3053, 0.8108], ["O", 0.0274, 0.7589, 0.7701], ["O", 0.1364, 0.9815, 0.8391], ["O", 0.9845, 0.2945, 0.8388], ["O", 0.1633, 0.8226, 0.9656], ["O", 0.1511, 0.5014, 0.9171], ["O", 0.4951, 0.6955, 0.6657], ["O", 0.9463, 0.0944, 0.6667], ["Zr", 0.3436, 0.1286, 0.8359], ["O", 0.1415, 0.952, 0.7207], ["O", 0.334, 0.6714, 0.966], ["Ba", 0.3428, 0.4586, 0.6941], ["O", 0.4453, 0.641, 0.7411], ["O", 0.0043, 0.6652, 0.9201], ["O", 0.6388, 0.8257, 0.6087], ["Zr", 0.4457, 0.4959, 0.8275], ["O", 0.4486, 0.2087, 0.8801], ["Ba", 0.0898, 0.5447, 0.866], ["Zr", 0.1296, 0.3269, 0.8096], ["O", 0.1066, 0.3709, 0.6583], ["O", 0.4923, 0.9974, 0.6086], ["O", 0.0065, 0.4999, 0.9653], ["Zr", 0.3907, 0.9904, 0.8921], ["O", 0.8558, 0.1732, 0.9668], ["O", 0.1727, 0.8418, 0.6073], ["O", 0.3977, 0.9654, 0.8519], ["O", 0.5935, 0.6434, 0.8011], ["O", 0.6614, 0.4705, 0.9134], ["Zr", 0.023, 0.0151, 0.697], ["O", 0.8163, 0.3122, 0.6663], ["O", 0.8408, 0.6652, 0.9637], ["O", 0.1314, 0.9503, 0.6659], ["O", 0.4979, 0.4919, 0.9639], ["O", 0.8153, 0.4624, 0.8569], ["O", 0.344, 0.3973, 0.7865], ["Zr", 0.8991, 0.1317, 0.7602], ["O", 0.8334, 0.1882, 0.6083], ["O", 0.1554, 0.3473, 0.6048], ["O", 0.0465, 0.1286, 0.7908], ["Ba", 0.6023, 0.8813, 0.7107], ["O", 0.8545, 0.6496, 0.6081], ["Zr", 0.0222, 0.8689, 0.9333], ["Ba", 0.2657, 0.1374, 0.7611], ["O", 0.5869, 0.0488, 0.909], ["O", 0.5383, 0.3546, 0.8302], ["Ba", 0.0572, 0.5567, 0.6353], ["Ba", 0.9117, 0.8483, 0.8047], ["Zr", 0.6706, 0.126, 0.9448], ["O", 0.0109, 0.0221, 0.6089], ["O", 0.2867, 0.2468, 0.6537], ["Ba", 0.3426, 0.2745, 0.9291], ["O", 0.3196, 0.7851, 0.9051], ["O", 0.2595, 0.2792, 0.8378], ["O", 0.4874, 0.1568, 0.6523], ["O", 0.6026, 0.4719, 0.666], ["Ba", 0.1674, 0.601, 0.753], ["Zr", 0.0991, 0.2062, 0.6363], ["Zr", 0.9167, 0.7584, 0.7372], ["O", 0.2167, 0.9909, 0.9137], ["Ba", 0.6839, 0.3865, 0.7088], ["O", 0.0255, 0.9993, 0.9656], ["Zr", 0.6246, 0.4179, 0.87], ["Zr", 0.6817, 0.1698, 0.6382], ["O", 0.3384, 0.8413, 0.7217], ["O", 0.4887, 0.0178, 0.9669], ["O", 0.6518, 0.3219, 0.6087], ["O", 0.0734, 0.1975, 0.7187], ["O", 0.2788, 0.547, 0.8251], ["O", 0.0862, 0.2134, 0.9127]]}, "definitions": "The barrier for holes is the channel's valence edge less the insulator's, and that for electrons is the insulator's conduction edge less the channel's. By our own rule, the glass's valence edge passes over one filled level for every 20 anions, which in oxides usually puts it 0.2 to 0.7 eV under the highest, and with nitrogen can put it further. Its conduction edge passes over up to as many empty levels that are spread over fewer than ten atoms.", "run_times": ["r²SCAN and HSE06 on the channel's crystal (8 atoms): 8 s on 16 vCPUs (Intel Xeon).", "melt, quench and vibrations of the glass with PET-MAD, 6 runs (96 atoms): 1,383 to 2,391 s each on 4 vCPUs (AMD EPYC).", "r²SCAN relaxation of the glass in the DFT code, 6 runs (96 atoms): 155 to 1,213 s each on 16 vCPUs (Intel Xeon).", "levels of the glass in the DFT code, once with HSE06 and twice with dielectric-dependent PBE0, 6 runs (96 atoms): 317 to 532 s each on 16 vCPUs (Intel Xeon).", "melt and quench of the insulator on the channel with PET-MAD, 10 runs (271 atoms): 1,001 to 1,258 s each on 16 vCPUs (Intel Xeon).", "r²SCAN relaxation of the stack in the DFT code, 10 runs (367 atoms): 200 to 498 s each on 16 vCPUs (Intel Xeon)."]}